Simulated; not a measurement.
{"formula": "LiPbYS3", "space_group": "C2/m", "property": "spin–orbit splittings at the band edges", "method": {"name": "r²SCAN with spin–orbit coupling", "program": "dft", "known_error": "In our tests on 11 semiconductors with no atom heavier than tellurium, r²SCAN's split-off energies were typically 5% under the measured ones (in Carrier and Wei, arXiv:cond-mat/0403409), while its gaps are usually too narrow, and its spin splittings have had only one test against measurement (Sakano et al., arXiv:1205.3005)."}, "notes": ["The bands, and so the gap, were made self-consistent with spin–orbit coupling, with no atom moved.", "The crystal has an inversion, which with time reversal keeps every level twofold, so no band's spins are split.", "Coordinates of k are in the reciprocal axes of the conventional cell.", "The remaining notes are on the crystal's structure and ground state.", "Without spin–orbit coupling, the gap in r²SCAN of a compound of Pb, Bi or Po can be far wider than the real one, as it is in PbTe and Bi₂Te₃.", "With spin–orbit coupling a gap in r²SCAN is usually too narrow, so it needn't be nearer the real one than the gap without."], "structure": {"cell": {"a": 16.938, "b": 3.936, "c": 8.351, "beta": 104.03}, "sites": [["Li", "4i", 0.0008, 0, 0.6968], ["Pb", "4i", 0.3675, 0, 0.938], ["Y", "4i", 0.3348, 0, 0.412], ["S", "2a", 0, 0, 0], ["S", "2d", 0, 0.5, 0.5], ["S", "4i", 0.1676, 0, 0.3596], ["S", "4i", 0.172, 0, 0.8136]], "relaxed_in": "r²SCAN", "starting_structure": "a calculated one from the Open Quantum Materials Database"}, "values": {"r²SCAN_gap_without_the_coupling_eV": 1.99, "r²SCAN_gap_with_the_coupling_eV": 1.79, "valence_top_at": "zone-boundary point k = (1, 0, −0.5)", "conduction_bottom_at": "zone-boundary point k = (1, 0, 0)", "valence_spin_splitting_meV": 0, "valence_spin_splitting_coefficient_α_eV_Å": 0, "conduction_spin_splitting_meV": 0, "conduction_spin_splitting_coefficient_α_eV_Å": 0}, "ground_state": {"method": "r²SCAN", "program": "dft", "energy_above_hull_meV_per_atom": 29, "magnetic_order": "none"}, "notes_on_the_results": {"notes": ["Without the coupling, neither edge is a threefold level that lies clear of the other bands, so no split-off energy is given."]}, "run_times": {"this_property": ["r²SCAN+SOC single point with band energies (12 atoms, 36 k-points, with a search for the band edges over many further k-points): 5 s on 16 vCPUs (AMD EPYC)."]}}